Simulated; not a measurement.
{"formula": "SrLuCuS3", "space_group": "Cmcm", "property": "point defect", "of": {"defect": "Cu on Lu's site"}, "method": {"name": "r²SCAN supercell at one k-point, searched from several starting structures in PBEsol, corrected for its size, and set against HSE06's band edges", "program": "VASP 6.6.1, with our DFT code for the band edges and the permittivity, and pydefect 0.10.1 for the correction"}, "notes": ["Charges from 0 to −4 were calculated, in a supercell of 60 atoms whose images lie 10.0 Å apart. There, at one mean-value k-point, away from Γ, VASP relaxed 17 defect structures with PBEsol, and then, with r²SCAN, the best at each charge that the defect held. A relaxation stops, often at its first step in the second functional, once it is predicted to gain under 4 meV more in the first or 8 meV in the second, and that gain is counted. One that runs out of steps may have up to 50 meV left. The size correction (after Kumagai and Oba) uses a static permittivity of 11.7 to 17.7 by axis.", "Where Cu has a partly filled d or f shell, its levels are less sure, since r²SCAN misplaces such a shell.", "The remaining notes are on the crystal's structure and ground state.", "r²SCAN puts Cu's and Ag's filled d levels too high, so such a compound's gap is typically 0.6 to 1.1 eV too narrow, and can close."], "caution": "Some of these results are doubtful; see the notes after them.", "values": {"host_band_gap_eV": 2.27, "stable_charges": [0, -1, -2], "further_charges_may_be_stable": true, "transition_levels": [{"charges": "0/-1", "above_valence_band_eV": null, "below_conduction_band_eV": null}, {"charges": "-1/-2", "above_valence_band_eV": 0.99, "below_conduction_band_eV": 1.28}], "formation_energy_with_fermi_level_at_valence_band_top_eV": {"0": null, "-1": 2.17, "-2": 3.16}, "formation_energy_with_fermi_level_in_mid_gap_eV": 0.89, "growth_for_these_energies": {"favours_the_defect": "most", "chemical_potentials_from_elements_at_0_K_eV": {"Cu": -0.2, "Lu": -5.66}, "in_equilibrium_with": ["solid SrS from the Materials Project", "solid CuS from the Materials Project"]}, "opposite_growth": {"chemical_potentials_from_elements_at_0_K_eV": {"Cu": 0.0, "Lu": -4.15}, "in_equilibrium_with": ["elemental Cu", "solid SrS from the Materials Project", "solid SrLu₂S₄ from the Materials Project"], "adds_to_formation_energy_eV": 1.31}, "unpaired_electrons": {"-1": 1, "-2": 0}}, "structure": {"cell": {"a": 3.889, "b": 12.977, "c": 10.01}, "sites": [["Sr", "4c", 0, 0.2518, 0.25], ["Lu", "4a", 0, 0, 0], ["Cu", "4c", 0, 0.5283, 0.25], ["S", "4c", 0, 0.9256, 0.25], ["S", "8f", 0, 0.3653, 0.5648]], "relaxed_in": "r²SCAN", "starting_structure": "a measured one from the Crystallography Open Database"}, "ground_state": {"method": "r²SCAN", "program": "our DFT code", "energy_above_hull_meV_per_atom": 0, "magnetic_order": "none"}, "notes_on_the_results": {"notes": ["Aligned by the mean electrostatic potential, HSE06's valence-band top lies 0.62 eV below r²SCAN's, and its conduction-band bottom 0.09 eV above r²SCAN's, whose gap is 1.56 eV with the supercell's settings. Unless it is said below, a deep level stays put while those edges move, so its depth changes by that edge's shift.", "The level (0/−1) isn't given: a further hole may well be held like the one before it, but this method can't show how deeply. It isn't known whether the defect can turn positive.", "At a charge of −2, it has 3 S at 2.25 to 2.32 Å and 2 Cu at 2.48 to 3.08 Å, where Lu had 6 S at 2.69 Å and 4 Cu at 3.19 Å (of which 2 Cu are now 3.59 to 4.10 Å away and 3 S are now 3.32 to 3.68 Å away), and lies 1.1 Å off the site. At a charge of −1, with one unpaired electron and 44% of the atoms' spin on three Cu and one S, it has 3 S at 2.27 to 2.33 Å and 2 Cu at 2.56 to 2.66 Å, where Lu had 6 S at 2.69 Å and 4 Cu at 3.19 Å (of which 2 Cu are now 3.90 Å away and 3 S are now 3.30 to 3.59 Å away), and lies 1.1 Å off the site.", "The following capture's numbers are only for information, and aren't settled, since its level may in truth be shallow. At a charge of −1 the defect can capture an electron from the conduction-band bottom, which frees 1.28 eV. The atoms then move, by 11.8 amu^½ Å in mass-weighted distance, and give 0.28 eV to phonons, so the emission peaks at 1.00 eV. Of that relaxation, 0.17 eV is the correction for the cell's size, mostly for the ions' polarisation beyond it. The motion and its forces are only those within the cell. By the forces that set off that motion, the phonons' mean energy is 21 meV, and so the Huang–Rhys factor is 13. That makes the band 0.18 eV wide at half its height in the cold, and 0.29 eV at 300 K. The two states' parabolas cross 0.87 eV up, which is the classical barrier to capture without light. Any error in HSE06's gap passes into these energies.", "These further numbers aren't settled. By r²SCAN's own states, at 0, −1 and −2, (0/−1) lies 0.04 eV inside the valence band. A carrier in a wide orbital is counted from its band edge there, and moves with it from r²SCAN to HSE06. The energy of so spread a hole depends on the cell. At its one k-point, the perfect crystal's highest filled level lies 0.17 eV below the valence-band top.", "These numbers aren't settled, and are only for information. With the Fermi level at the valence-band top, the formation energy came out at 2.12 eV or less at a charge of 0. A bound isn't a run's energy, but that of the next charge with a weakly bound carrier added.", "With the Fermi level less than 0.69 eV below the conduction-band bottom its energy is below zero, so it would form until it had pushed the Fermi level back.", "The depth of the level (−1/−2) is nearly all the valence-band top's move to HSE06's and the size correction, so it may in truth be shallow. Each charge's spin was chosen at a k-point that splits degenerate levels, and in PBEsol unless another came close there, so a higher one may be the true one. Only the nearest neighbours are listed, so longer bonds may be left out.", "The remaining notes are on the crystal's structure and ground state.", "An estimate puts this formula's other structure higher. It rests on a stored DFT result in our DFT code's r²SCAN+rVV10, shifted by a fit to the scale of our DFT code's r²SCAN. Only the shift depends on a structure that a learned potential relaxed."], "on_the_method": {"known_error": "This sort of defect wasn't checked systematically, but donors' levels deeper than 0.1 eV were 0.4 eV from measured ones on average, and anion vacancies' 0.6 eV; formation energies were 0.5 eV off for Schottky and Frenkel pairs, nearly all in halides, and a like calculation of neutral oxygen vacancies was 0.8 eV off."}}, "run_times": {"this_property": ["Our DFT code, r²SCAN single point (12 atoms, 48 k-points): 11 s on 4 vCPUs (Intel Xeon).", "Our DFT code, HSE06 single point (12 atoms, 48 k-points): 44 s on 16 vCPUs (AMD EPYC).", "Our DFT code, r²SCAN single point with band energies (12 atoms, 96 k-points, bands at 4 k-points): 18 s on 4 vCPUs (Intel Xeon).", "Our DFT code, r²SCAN DFPT Γ-point phonons, permittivity and Born charges with their ground state (12 atoms, 81 k-points, further k-points of its own for the field's response): 51 s on 16 vCPUs (AMD EPYC).", "pydefect, finite-size charge corrections, 22 runs: 2 to 4 s each on 4 vCPUs (Intel Xeon), summing to 62 s.", "Its runs, timed or not, include those on the perfect crystal, and any on an element, but not those behind its hull of competing phases."]}}